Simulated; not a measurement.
{"formula": "FeIr5Al4", "space_group": "P4/mmm", "property": "orbital make-up of the electronic states", "method": {"name": "r²SCAN, with Löwdin's projections of the states", "program": "our DFT code", "known_error": "In our tests on 61 crystals, our DFT code and VASP agreed within 0.05 eV on a centre and 1 point on a share nine times in ten, but another choice of orbitals often changes a share by 10 to 60% of itself, and typically moves a centre by 0.1 eV, or by 0.3 for an early metal's d and 0.7 for a metal's p."}, "notes": ["Our DFT code projects the states on free atoms' orbitals, made orthogonal by Löwdin's method, and our own script averages over energy, so counts and shares are approximate.", "A shell's centre is the mean energy of the middle 80% of its filled states, over all its element's atoms, and its marks are the means around their 10% and 90% points. Its count includes its share of the bonds, so a formally empty shell has one too.", "Energies are from the Fermi level, and states are counted down to −12 eV, or −17 for Al 3p. A shell may have gaps between its marks, so its centre is a mean and needn't be a level. Weight in a distant band can pull a mark far out, and the centre too.", "Densities of states are of both spins, and are converged to about 5%, except beside narrow peaks and in dips. Those at the Fermi level are averaged over about 0.1 eV, so beside a steep edge they take in its tail.", "The rest of the states lies in shells that aren't named, such as most elements' outer s, or in no orbital, as between the atoms. Most metals' empty p shells aren't projected on, so their neighbours' counts and shares take in part of that weight.", "These states are calculated without spin–orbit coupling, which would split Ir 5d.", "The remaining notes are on the crystal's structure and ground state.", "r²SCAN puts the magnetic metals Cr, Fe and Co too low in energy beside many of their compounds, so one that has been made can seem unstable, most of all where that element is among its competing phases.", "r²SCAN can give a metal moments that are too large, or that the real one lacks, and can choose the wrong order."], "values": {"filled_shells": {"Fe 3d": {"electrons_per_atom": 6.4, "centre_eV": -4.14, "lower_mark_eV": -6.2, "upper_mark_eV": -1.5}, "Ir 5d": {"electrons_per_atom": 8.2, "centre_eV": -3.98, "lower_mark_eV": -6.7, "upper_mark_eV": -1.9}, "Al 3p": {"electrons_per_atom": 2.2, "centre_eV": -5.55, "lower_mark_eV": -9.3, "upper_mark_eV": -2.1}}, "states_at_the_fermi_level_per_eV_per_atom": 0.2, "mean_states_per_eV_per_atom_in_ranges_from_the_fermi_level": {"−1.5 to 0 eV": 0.23, "−0.3 to 0 eV": 0.17, "0 to 0.3 eV": 0.27, "0 to 1.5 eV": 0.6}, "shares_at_the_fermi_level_percent": {"Ir 5d": 50, "Fe 3d": 32, "Al 3p": 9, "the rest": 10}, "states_at_the_fermi_level_per_eV_per_atom_of_its_element": {"Fe 3d": 0.63, "Ir 5d": 0.2, "Al 3p": 0.043}}, "structure": {"cell": {"a": 2.988, "c": 15.051}, "sites": [["Fe", "1a", 0, 0, 0], ["Ir", "1d", 0.5, 0.5, 0.5], ["Ir", "2h", 0.5, 0.5, 0.1029], ["Ir", "2h", 0.5, 0.5, 0.3017], ["Al", "2g", 0, 0, 0.1994], ["Al", "2g", 0, 0, 0.4]], "relaxed_in": "r²SCAN", "starting_structure": "a calculated one from the Alexandria database"}, "ground_state": {"method": "r²SCAN", "program": "our DFT code", "energy_above_hull_meV_per_atom": 7, "magnetic_order": "ferromagnetic"}, "notes_on_the_results": {"notes": ["Within 1.5 eV of the Fermi level the density of states, per eV and atom and averaged over about 0.1 eV, is highest (0.96) at +0.55 eV. Within 1.5 eV of the Fermi level it is lowest (0.16) at −0.70 eV."]}, "run_times": {"this_property": ["Our DFT code, r²SCAN single point with density of states (10 atoms, 432 k-points, 2,420-point k-mesh for the density of states, spin-polarised): 31 s on 16 vCPUs (AMD EPYC)."]}}